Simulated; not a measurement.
{"formula": "Mg3Al2Si3O12", "space_group": "Ia-3d", "property": "point defect", "of": {"defect": "Mg vacancy"}, "method": {"name": "r²SCAN supercell at one k-point, searched from several starting structures in PBEsol, corrected for its size, and set against HSE06's band edges", "program": "VASP 6.6.1, with our DFT code for the band edges and the permittivity, and pydefect 0.10.1 for the correction", "known_error": "This sort of defect wasn't checked systematically, but donors' levels deeper than 0.1 eV were 0.4 eV from measured ones on average, and anion vacancies' 0.6 eV, and localised holes were up to 0.8 eV too deep; formation energies were 0.5 eV off for Schottky and Frenkel pairs, nearly all in halides, and a like calculation of neutral oxygen vacancies was 0.8 eV off."}, "notes": ["At a charge of 0 or above, the vacancy's holes can bond the anions around it in many ways. So further starting structures brought those anions together, or moved one towards the empty site. The most promising new structures, if any, were also relaxed in r²SCAN, and count where it finds them clearly lower. A still lower one isn't ruled out.", "The remaining notes are on the crystal's structure and ground state.", "The gap in r²SCAN is typically 20 to 30% too narrow, by our tests."], "caution": "Some of these results are doubtful; see the notes after them.", "structure": {"cell": {"a": 11.449}, "sites": [["Mg", "24c", 0.125, 0, 0.25], ["Al", "16a", 0, 0, 0], ["Si", "24d", 0.375, 0, 0.25], ["O", "96h", 0.033, 0.5506, 0.3467]], "relaxed_in": "r²SCAN", "starting_structure": "a measured one from the Crystallography Open Database"}, "values": {"host_band_gap_eV": 7.05, "stable_charges": null, "transition_levels": [{"charges": "+2/0", "above_valence_band_eV": null, "below_conduction_band_eV": null}, {"charges": "0/-1", "above_valence_band_eV": null, "below_conduction_band_eV": null}, {"charges": "-1/-2", "above_valence_band_eV": 2.27, "below_conduction_band_eV": 4.78, "kind": "hole localised at the defect"}], "formation_energy_with_fermi_level_at_valence_band_top_eV": {"+4": null, "+2": 3.83, "0": 4.51, "-1": 5.16, "-2": 7.43}, "formation_energy_with_fermi_level_in_mid_gap_eV": 0.37, "growth_for_these_energies": {"favours_the_defect": "most", "chemical_potentials_from_elements_at_0_K_eV": {"Mg": -5.14}, "in_equilibrium_with": ["the phases into which the crystal would decompose, in its place", "O₂ gas at 1000 K and 1 bar", "solid MgAl₂O₄ from the Materials Project", "solid Al₂SiO₅ from the Materials Project", "solid MgSiO₃ from the Materials Project"]}, "opposite_growth": {"chemical_potentials_from_elements_at_0_K_eV": {"Mg": -1.68}, "in_equilibrium_with": ["the phases into which the crystal would decompose, in its place", "elemental Si", "solid MgAl₂O₄ from the Materials Project", "solid Al₂SiO₅ from the Materials Project", "solid MgSiO₃ from the Materials Project"], "adds_to_formation_energy_eV": 3.45}, "unpaired_electrons": {"+2": 0, "0": 0, "-1": 1, "-2": 0}, "capture_of_a_carrier": {"charge_before": -1, "captures": "electron", "zero_phonon_line_eV": 4.78, "relaxation_energy_eV": 1.52, "mean_phonon_energy_meV": 78, "huang_rhys_factor": 19.4, "classical_barrier_to_nonradiative_capture_eV": 1.76, "emission_peak_if_radiative_eV": 3.27, "emission_width_at_300_K_eV": 0.85}}, "ground_state": {"method": "r²SCAN", "program": "our DFT code", "energy_above_hull_meV_per_atom": 17, "magnetic_order": "none"}, "notes_on_the_results": {"notes": ["Charges from +4 to −2 were calculated, in a supercell of 80 atoms whose images lie 9.9 Å apart. There, at one mean-value k-point, away from Γ, VASP relaxed 38 defect structures with PBEsol, and then, with r²SCAN, the best at each charge that the defect held. A relaxation stops, often at its first step in the second functional, once it is predicted to gain under 4 meV more in the first or 8 meV in the second, and that gain is counted. One that runs out of steps may have up to 50 meV left. The size correction (after Kumagai and Oba) uses a static permittivity of 13.1.", "Aligned by the mean electrostatic potential, HSE06's valence-band top lies 0.89 eV below r²SCAN's, and its conduction-band bottom 0.14 eV above r²SCAN's, whose gap is 6.03 eV with the supercell's settings. Unless it is said below, a deep level stays put while those edges move, so its depth changes by that edge's shift.", "The level (0/−1) isn't settled, since if the localised hole comes out too deep, it comes out too near the valence band. The crossing (0/−2) doesn't depend on that, and lies 1.46 eV above the valence-band top. At the level (−1/−2) the hole is localised on a single O (one with 1 Al, 1 Mg and 1 Si neighbours). Its energy is taken from the orbital that it empties, in the distorted cell with that orbital filled, since r²SCAN would spread it out, and moves with the valence-band top from r²SCAN to HSE06.", "At a charge of −2, its 8 nearest O (at first 2.20 to 2.34 Å away) move about 0.15 Å outwards. At a charge of 0, its 8 nearest O (at first 2.20 to 2.34 Å away) move by up to 0.2 Å outwards and 0.2 Å inwards, and two O have formed a bond of 1.50 Å. At a charge of +2, one O atom nearby moves 2.0 Å, into the empty site, and then has 2 O at 1.50 to 1.53 Å. At a charge of −1 the defect has the localised hole. 74% of its orbital is on one O, with 12% on another O nearby. The first O's bond to Si, of 1.61 Å, lengthens by 0.07 Å, its bond to Al, of 1.85 Å, lengthens by 0.15 Å, and its bond to Mg, of 2.18 Å, lengthens by 0.25 Å.", "At a charge of +4 it or the atoms near it can rearrange, but the best such structure that was found didn't come out stable: one O atom nearby moves 2.3 Å, into the empty site, and then has 2 O at 1.33 to 1.49 Å, while one other O atom moves 1.2 Å, and 4 atoms have between them formed 3 O–O bonds of 1.33 to 1.52 Å.", "These energies put the crystal 17 meV per atom above its competing phases of other formulas, which is within the functional's error, so it is taken as level with them, which narrows the chemical potentials' range or fixes them.", "At a charge of −1 the defect can capture an electron from the conduction-band bottom, which frees 4.78 eV. The atoms then move, by 2.0 amu^½ Å in mass-weighted distance, and give 1.52 eV to phonons, so the emission peaks at 3.27 eV. Of that relaxation, 0.50 eV is the correction for the cell's size, mostly for the ions' polarisation beyond it. The motion and its forces are only those within the cell. By the forces that set off that motion, the phonons' mean energy is 78 meV, and so the Huang–Rhys factor is 19. That makes the band 0.81 eV wide at half its height in the cold, and 0.85 eV at 300 K. The two states' parabolas cross 1.8 eV up, which is the classical barrier to capture without light. Any error in HSE06's gap passes into these energies. Stiff modes rule the phonons' mean energy, so the Huang–Rhys factor is a lower bound. In our tests in GaN, this method's emission peaks were 0.15 to 0.9 eV too low.", "These further numbers aren't settled. A state at a charge of +3 isn't counted, since this method can't put a further, loosely held hole on the same footing as the trapped first one. With the Fermi level at (+2/0), the uncounted state at a charge of +3 lies 0.18 eV below the two that cross there. That leaves the list of stable charges and the level (+2/0) unsettled.", "By this method a hole also traps itself in the perfect crystal, by 1.09 eV, so no more than the rest of its depth binds it to the defect.", "These numbers aren't settled, and are only for information. The charges that came out stable are +2, 0, −1 and −2. Counted from the valence-band top, the runs put the level (+2/0) at 0.34 eV and the level (0/−1) at 0.64 eV.", "O₂ is taken as no richer than at 1000 K and 1 bar, and all else is at 0 K. With the Fermi level less than 3.34 eV below the conduction-band bottom its energy is below zero, so it would form until it had pushed the Fermi level back.", "The size correction reaches 1.7 eV, so the energy at a charge of +4 is less sure. The charge −1 may not be stable, since its hole moves with a band edge that may lie far beyond HSE06's. By this method, the last hole at a charge of +2 is bound hardly more deeply, if at all, than one that traps itself in the perfect crystal, which gains 1.09 eV with its self-interaction avoided. So it may belong or pass to the host, and that charge may not be stable. Only the nearest neighbours are listed, so longer bonds may be left out. HSE06 often makes so wide a gap too narrow, by a few tenths of an eV or, in the widest, by over 2 eV, so levels may lie further from one edge or both than is given, and one just inside the true gap may be missed. The edges' error also passes into the formation energies of charged states, and of those with a shallow or localised carrier.", "Separate calculations, on this crystal or similar ones, suggest that, at a charge of +4, the vacancy may have a lower structure than this search found. So the values that this is estimated to change most aren't given, and others may be off by some tenths of an eV. The other values and notes are for the structures that were found, which may persist behind a barrier that wasn't calculated.", "At one or more charges, the potentials at the distant atoms, on which the correction for the supercell's size is aligned, disagree among themselves. So that correction is unusually uncertain there, and the values that it's likeliest to spoil aren't given."]}, "run_times": {"this_property": ["Our DFT code, r²SCAN single point (80 atoms, 3×3×3 k-mesh): 8 s on 16 vCPUs (AMD EPYC).", "Our DFT code, HSE06 single point (80 atoms, 2×2×2 k-mesh): 2.9 min on 16 vCPUs (AMD EPYC).", "Our DFT code, r²SCAN single point with band energies (80 atoms, 3×3×3 k-mesh, bands at 4 k-points): 12 s on 16 vCPUs (AMD EPYC).", "Our DFT code, r²SCAN DFPT Γ-point phonons, permittivity and Born charges with their ground state (80 atoms, 3×3×3 k-mesh, further k-points of its own for the field's response): 2.5 min on 16 vCPUs (AMD EPYC).", "pydefect, finite-size charge corrections, 44 runs: 2 to 3 s each on 4 vCPUs, summing to 1.7 min.", "Its runs, timed or not, include those on the perfect crystal, and any on an element, but not those behind its hull of competing phases."]}}